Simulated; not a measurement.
{"formula": "BaCaPd2In2", "space_group": "P-3m1", "property": "relaxed structure and formation energy", "method": {"name": "r²SCAN", "program": "dft", "known_error": "On alloys and other crystals with few anions or none in our tests, it missed measured formation enthalpies by 0.05 eV per atom and volumes by 1.5% on average. Its competing phases and elements may have used any of our builds. Put on one zero, their energies agreed within 0.13 meV per atom in nine of ten, but about one magnetic run in fifty ended in another state."}, "notes": ["A learned potential took the relaxation's first steps, and DFT finished it. No distortion of lower symmetry was looked for, except any that an order of spins or orbitals brings, so the crystal may be unstable against one.", "The hull is built from a list of measured and predicted phases of these elements, in the same method. Most of those were relaxed by a learned potential and then loosely by DFT, which in a few left the potential's cell as it was.", "In our tests the cohesive energies of 22 transition metals missed by 0.4 eV per atom on average, and a compound carries its elements' errors in proportion.", "The states at the Fermi level are averaged over about 0.1 eV.", "Our list of phases has no other structure of this formula, so none was compared."], "structure": {"cell": {"a": 4.822, "c": 7.906}, "sites": [["Ba", "1a", 0, 0, 0], ["Ca", "1b", 0, 0, 0.5], ["Pd", "2d", "1/3", "2/3", 0.3213], ["In", "2d", "1/3", "2/3", 0.6913]], "relaxed_in": "r²SCAN", "before_relaxation": {"source": "a calculated one from the Alexandria database", "space_group": "P-3m1", "cell": {"a": 4.862, "c": 7.88}, "sites": [["Ba", "1a", 0, 0, 0], ["Ca", "1b", 0, 0, 0.5], ["Pd", "2d", "1/3", "2/3", 0.3166], ["In", "2d", "1/3", "2/3", 0.6933]]}}, "values": {"formation_energy_eV_per_atom": -0.68, "energy_above_hull_meV_per_atom": 49, "cohesive_energy_eV_per_atom": 3.53, "band_gap_eV": 0.0, "states_at_fermi_level_per_eV_per_atom": 0.64, "unenhanced_sommerfeld_coefficient_mJ_per_K2_per_mol_of_atoms": 1.52, "density_g_per_cm3": 6.47, "volume_Å3_per_atom": 26.53, "magnetic_order": "none", "dimensions_of_bonding": 3, "is_polar": false, "nearest_neighbours_Å": {"Pd–In": 2.79, "Ca–Pd": 3.12, "Ba–In": 3.7}, "neighbours": {"Ba": "6 In at 3.70 Å, 6 Pd at 3.77 Å and 2 Ca at 3.95 Å", "Ca": "6 Pd at 3.12 Å, 6 In at 3.17 Å and 2 Ba at 3.95 Å", "Pd": "4 In (3 at 2.79 and 1 at 2.92 Å), 3 Ca at 3.12 Å and 3 Ba at 3.77 Å", "In": "4 Pd (3 at 2.79 and 1 at 2.92 Å), 3 Ca at 3.17 Å and 3 Ba at 3.70 Å"}, "shortest_distances_of_other_pairs_Å": {"Pd–Pd": 3.97}, "lowest_mixture_of_other_formulas": [{"formula": "BaPdIn", "space_group": "C2/m", "share_of_atoms": 0.5, "formation_energy_eV_per_atom": -0.687, "structure_is_from": "Alexandria"}, {"formula": "CaPdIn", "space_group": "Pnma", "share_of_atoms": 0.5, "formation_energy_eV_per_atom": -0.771, "structure_is_from": "the Materials Project"}], "energy_above_that_mixture_meV_per_atom": 49}, "notes_on_the_results": {"notes": ["The formation energy is relative to bcc Ba, fcc Ca, fcc Pd (ferromagnetic in r²SCAN, unlike the real metal; the moments lower that metal by about 10 meV per Pd atom) and tetragonal In.", "No lower state came from starting with parallel spins."]}, "run_times": {"relaxation_and_ground_state": ["The learned potential PET-MAD, first guess at the structure, which DFT may not use (6 atoms): 14 s on 4 vCPUs (Intel Xeon).", "r²SCAN single point, 5 runs (6 atoms): from 11 s to 19 s (both of those: 243 k-points, spin-polarised, light settings) on 4 vCPUs (Intel Xeon), summing to 71 s.", "r²SCAN relaxation (6 atoms, 288 k-points, 5 steps): 19 s on 4 vCPUs (Intel Xeon).", "r²SCAN relaxation (6 atoms, 700 k-points, 7 steps): 11 s on 16 vCPUs (AMD EPYC).", "r²SCAN single point with band energies (6 atoms, 320 k-points, bands at 190 k-points): 31 s on 4 vCPUs (Intel Xeon).", "Together these used 12 vCPU-minutes."]}}